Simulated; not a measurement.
{"formula": "LiScVO4", "space_group": "Imma", "property": "refractive index and optical absorption", "method": {"name": "r²SCAN+U by independent particles, moved to HSE06's gap, without excitons, local fields, phonons or spin–orbit coupling", "program": "dft", "known_error": "We have no test on magnets, and in our tests on 54 other crystals with direct gaps over 1.2 eV, it missed the refractive index measured below the gap by 3% on average."}, "notes": ["The onsets share the error of HSE06's gap. In our tests on seven magnetic oxides of Ti or V, HSE06's gap was 0.9 to 2.2 eV wider than the measured one.", "The remaining notes are on the crystal's structure and ground state.", "r²SCAN+U can choose the wrong magnetic order, or give one to a crystal that really has none.", "A U can give moments to a compound with one d electron that really has none, as it does the metal SrVO₃, and VO₂, whose ions really pair."], "caution": "Some of these results are doubtful; see the notes after them.", "structure": {"cell": {"a": 5.889, "b": 6.236, "c": 8.396}, "sites": [["Li", "4e", 0, 0.25, 0.6194], ["Sc", "4a", 0, 0, 0], ["V", "4c", 0.25, 0.25, 0.25], ["O", "8h", 0, 0.0349, 0.2456], ["O", "8i", 0.2356, 0.25, 0.0264]], "relaxed_in": "r²SCAN+U (U = 1 eV on V)", "starting_structure": "a calculated one from the Materials Project"}, "values": {"refractive_index_at_long_wavelengths": 2.04, "electronic_permittivity": 4.16, "refractive_index_at_589_nm": 2.1, "refractive_index_at_589_nm_by_polarisation": {"along a": 2.08, "along b": 2.01, "along c": 2.19}, "birefringence_at_long_wavelengths": 0.161, "birefringence_at_589_nm": 0.183, "abbe_number": 24, "onset_of_direct_absorption_at_1_per_μm_eV": 3.18, "onset_above_band_gap_eV": 0.56, "onset_of_direct_absorption_at_10_per_μm_eV": 4.71, "direct_absorption_at_589_nm_per_μm": 0, "efficiency_of_an_ideal_solar_cell_0.5_μm_thick_by_direct_absorption_percent": 1.4}, "ground_state": {"method": "r²SCAN+U", "program": "dft", "energy_above_hull_meV_per_atom": 68, "magnetic_order": "antiferromagnetic"}, "notes_on_the_results": {"notes": ["Every transition is moved up by 1.65 eV, which makes the least direct gap 3.03 eV, as in HSE06. The band gap in HSE06 is 2.62 eV, and without phonons nothing is absorbed between the two.", "The transition across r²SCAN+U's least direct gap is forbidden or nearly so: its Kane energy 2|p|²/m is under 0.01 eV. No transition at that point up to 3.0 eV higher has a mean Kane energy of 1 eV.", "Some polarisation reaches 1 per μm at 3.13 eV, but from 4.08 to 4.51 eV none does, and only at 4.57 eV do they all. By axis, it is first reached at 3.93 eV along a, 3.17 eV along b and 3.14 eV along c. In between, the strongest absorption falls back to 0.27 per μm, at 3.69 eV.", "Up to 10 eV, the mean ε₂, smoothed by 0.1 eV, has peaks of 4.1 at 5.0 eV, 4.2 at 5.7 eV, 5.2 at 7.6 eV and 5.8 at 8.8 eV.", "Sunlight (AM1.5G) offers 4.8 mA/cm² above the band gap of 2.62 eV, of which a film 500 nm thick on a mirror, with no reflection at its front, absorbs 0.7 by direct transitions. With only the radiative loss of a perfect absorber with that gap, a film's efficiency would be 1.4%. With so indirect a gap a real film also absorbs with a phonon's help, as silicon does, and could be far more efficient. That is as uncertain as the absorption near the edge.", "The shift exceeds the gap that it corrects, so the strength of the absorption near the edge is uncertain. Where that absorption is strong, the index is uncertain too, even at long wavelengths. In a magnet one shift for all transitions is crude, and those within an ion's own shell, which colour many such crystals, are missing.", "The order of its spins splits polarisations that the given structure makes alike, so the spread of the onsets is unsure, and the birefringence may owe something to that order.", "A weaker band lies below the main absorption, and the onset at 1 per μm may be either's."]}, "run_times": {"this_property": ["HSE06 single point with band energies (28 atoms, 24 k-points, bands at 3 k-points, spin-polarised): 68 s on 16 vCPUs (AMD EPYC).", "r²SCAN+U single point with independent-particle optics (28 atoms, 180 k-points, 90-point k-mesh for the optics, 215 bands, k·p interpolation between the k-points, spin-polarised): 2.0 min on 16 vCPUs (Intel Xeon).", "r²SCAN+U single point with independent-particle optics (28 atoms, 180 k-points, 1 k-point for the optics, 75 empty bands, spin-polarised): 40 s on 16 vCPUs (AMD EPYC).", "Together these used 61 vCPU-minutes."]}}